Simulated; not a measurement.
{"film": "hydrogenated amorphous silicon carbonitride (SiCN:H) with 21% H", "guest": "Cr", "method": "Plane-wave PAW DFT in our DFT code, at Γ, in fixed periodic cells with one added atom of the guest. Many starts were proposed by a learned potential, and r²SCAN found every structure here, with a cutoff of 330 eV, coarse grids and a held total spin. Energies are single points at those structures, with a free spin and the program's search for lower electronic states, in r²SCAN, r²SCAN+rVV10 and PBEsol at 570 eV, and in HSE06 and DD-PBE0 at 510 eV. (The cutoffs are smooth, and the program's warnings quote their upper ends, 10% higher.) Another method may prefer another site, spin or path than r²SCAN's. DD-PBE0 is PBE0 with 1/ε∞ of exact exchange, here 0.23. A full shell with a wide gap was tested for a magnetic state only in r²SCAN. There is no spin–orbit coupling, and no thermal or zero-point term. A cell's highest filled and lowest empty Kohn–Sham levels are given where they lie at the guest, shifted for its images, which can put them outside the gap.", "cells": "The film is modelled by 5 periodic cells, with no surface, which were chosen from 12 for a low energy and a wide gap. Each was built from chosen groups, with no dangling bond, by Wooten, Winer and Weaire's bond switching on our own rough springs, at a chosen 2.35 g/cm³, so its chemistry is assumed, and a deposited film has more defects. The learned potential PET-MAD-S 1.6 then relaxed each, with or without a brief anneal, and kept whichever of 60 or more local disturbances lowered it, and r²SCAN+rVV10 relaxed it to zero stress. This record uses 2 of them. Once relaxed, the first has one twofold N.", "check_against_measurements": "We found no measured energy of solution or charge level to check these against. Ten ions' bonds in silica, two silicate glasses and As₂Se₃ were a mean of 3.7% from those in X-ray absorption, and mostly too long, which missed our mark of 3%. The measured ions have compensating charges nearby, which these lack, and six are in a glass of another composition.", "known_errors": "Cells scatter by a median 0.14 eV, and in 10 trials another seed's first search moved the stablest energy by a mean of 0.15 eV (each about 6% of a typical one), and at worst by 0.65 eV. In cells four times as large, 9 energies at charge +1 moved by a mean of 0.02 eV (about 1%), 16 at +2 by 0.10 eV (2%), and 10 at higher charges by 0.25 eV (5%), and at worst by 0.53 eV. About a tenth of charged sites have a potential that is centred away from the guest, and can be further off. VASP's r²SCAN, at the same structures, differed from 21 energies of solution by a mean of 0.04 eV (1.5%). A search twice as hard found a site over 0.1 eV lower for 16 of 81 charges, and ended that much higher for 3. Real films have rarer and deeper sites, and other defects, than a few small cells do, and their density may differ.", "film_alone": {"atoms_in_a_cell": {"Si": 46, "N": 32, "C": 26, "H": 28}, "density_g_per_cm3": 2.51, "r²SCAN_permittivity_at_Γ_as_a_median_of_three_cells": {"static": 7.48, "optical": 4.29}, "gap_at_Γ_eV": {"r²SCAN": 3.16, "r²SCAN+rVV10": 3.14, "PBEsol": 2.68, "HSE06": 3.91, "DD-PBE0": 4.5}, "flaws_summed_over_these_cells": {"N with 2 bonds": 1, "C with 5 bonds": 1, "Si with 5 bonds": 1, "N with 4 bonds": 1}}, "definitions": "An energy of solution is that of moving one atom from its own crystal (antiferromagnetic bcc Cr, relaxed in each semilocal method on a dense mesh), or from the vacuum, to the lowest site found in a cell. Any electrons go to or from the middle of that method's gap. A real contact sets another Fermi level, and each eV higher adds the charge × 1 eV, so a negative energy needn't mean that the metal dissolves. A charge is the whole cell's, and needn't be the guest's oxidation state. Its images are corrected by Kumagai and Oba's scheme. Charges from 0 to +4 were tried. A learned potential relaxed over 100 starts in a cell, in its voids and its bonds, and at each charge r²SCAN relaxed the lowest few and some others. In cell 2 r²SCAN also started from low sites found there for Cu. In cell 1 r²SCAN also started from low sites found there for Fe. The guest replaces no atom, so a slow reaction with the film could end lower. A charge has values only if r²SCAN leaves no loose electron, hole or spin in the film in at least half of the cells, though the film's own bonds may take up or give a pair of electrons. A level under 0 or over the gap lies in a band. Two of the film's atoms count as bonded up to 0.33 Å over their covalent radii's sum, unless both are Si, Ge, B or P and they share two or more N, O or C neighbours. A bond is listed as broken or made only if their distance also changes by over 0.5 Å, and a metal's contacts with metals, Si or Ge aren't listed.", "stablest_charge_at_mid-gap": {"r²SCAN": "0", "r²SCAN+rVV10": "0", "PBEsol": "0", "HSE06": "0", "DD-PBE0": "0"}, "references'_moments_μB": {"the_free_atom": 6.0, "an_atom_of_its_crystal": {"r²SCAN": 2.4, "r²SCAN+rVV10": 2.4, "PBEsol": 0.0}}, "mean_charge_levels_over_the_valence_edge_eV": {"r²SCAN": {"+4/+3": -0.46, "+3/+1": 0.01, "+1/0": 0.92}, "r²SCAN+rVV10": {"+3/+1": 0.02, "+1/0": 0.92}, "PBEsol": {"+4/+3": -0.42, "+3/+2": -0.06, "+2/+1": -0.05, "+1/0": 0.73}, "HSE06": {"+4/+3": -0.13, "+3/+1": 0.57, "+1/0": 1.48}, "DD-PBE0": {"+4/+3": 0.19, "+3/+1": 0.86, "+1/0": 1.76}}, "methods_agree_on": {"the_stablest_charge": true, "the_sign_from_its_crystal": true, "the_sign_from_the_free_atom": true}, "by_charge": {"+2": {"mean_from_its_crystal_eV": {"r²SCAN": 1.15, "r²SCAN+rVV10": 1.07, "PBEsol": 1.58}, "mean_from_the_free_atom_eV": {"r²SCAN": -2.33, "r²SCAN+rVV10": -2.68, "PBEsol": -3.17, "HSE06": -1.93, "DD-PBE0": -1.99}, "r²SCAN_lowest_sites": {"cell 1": {"charge_correction_in_that_eV": 0.89, "film's_bonds_changed": {"broken": {"Si–N": 4, "Si–C": 2}, "made": {"Si–N": 4, "Si–C": 1}}, "neighbours_Å": "N 1.83, N 1.89, C 1.93, Si 2.29, N 2.48", "guest's_Bader_charge_e": 1.27, "cell's_moment_μB": 2.0, "guest's_Hirshfeld_moment_μB": 1.92, "highest_filled_level": {"over_the_film's_valence_edge_eV": -0.89, "share_on_the_guest": 0.53}, "lowest_empty_level": {"over_the_film's_valence_edge_eV": 0.63, "share_on_the_guest": 0.54}}, "cell 2": {"from_its_crystal_eV": 1.55, "charge_correction_in_that_eV": 0.72, "film's_bonds_changed": {"broken": {"Si–C": 4, "Si–N": 2}, "made": {"Si–N": 1, "C–C": 1}}, "neighbours_Å": "H 1.80, N 2.03, C 2.08, N 2.17", "cell's_moment_μB": 4.0, "guest's_Hirshfeld_moment_μB": 3.53, "highest_filled_level": {"over_the_film's_valence_edge_eV": -0.06, "share_on_the_guest": 0.56}}}}, "+3": {"mean_from_its_crystal_eV": {"r²SCAN": 2.7, "r²SCAN+rVV10": 2.6, "PBEsol": 2.97}, "mean_from_the_free_atom_eV": {"r²SCAN": -0.79, "r²SCAN+rVV10": -1.15, "PBEsol": -1.77, "HSE06": -0.67, "DD-PBE0": -0.7}, "r²SCAN_lowest_sites": {"cell 1": {"charge_correction_in_that_eV": 1.64, "film's_bonds_changed": {"broken": {"Si–N": 3, "Si–H": 1, "Si–C": 2}, "made": {"Si–N": 5, "Si–C": 2}}, "neighbours_Å": "H 1.58, N 1.93, N 1.98, C 2.09, N 2.38", "guest's_Bader_charge_e": 1.5, "cell's_moment_μB": 3.0, "guest's_Hirshfeld_moment_μB": 2.72, "highest_filled_level": {"over_the_film's_valence_edge_eV": -1.06, "share_on_the_guest": 0.51}, "lowest_empty_level": {"over_the_film's_valence_edge_eV": 1.57, "share_on_the_guest": 0.43}}, "cell 2": {"from_its_crystal_eV": 3.23, "charge_correction_in_that_eV": 1.73, "film's_bonds_changed": {"broken": {"Si–C": 4, "Si–N": 2}, "made": {"Si–N": 1, "C–C": 1}}, "guest's_Bader_charge_e": 1.51, "cell's_moment_μB": 3.0, "guest's_Hirshfeld_moment_μB": 2.74, "lowest_empty_level": {"over_the_film's_valence_edge_eV": -0.02, "share_on_the_guest": 0.64}}}}, "+4": {"mean_from_its_crystal_eV": {"r²SCAN": 4.73, "r²SCAN+rVV10": 4.61, "PBEsol": 4.73}, "mean_from_the_free_atom_eV": {"r²SCAN": 1.24, "r²SCAN+rVV10": 0.86, "HSE06": 1.41, "DD-PBE0": 1.36}, "r²SCAN_lowest_sites": {"cell 1": {"charge_correction_in_that_eV": 2.95, "film's_bonds_changed": {"broken": {"Si–N": 3, "Si–H": 1, "Si–C": 2}, "made": {"Si–N": 5, "Si–C": 2}}, "neighbours_Å": "H 1.56, N 1.83, N 1.95, C 2.13, N 2.36, N 2.62", "guest's_Bader_charge_e": 1.59, "cell's_moment_μB": 2.0, "guest's_Hirshfeld_moment_μB": 2.07, "lowest_empty_level": {"over_the_film's_valence_edge_eV": -0.82, "share_on_the_guest": 0.55}}, "cell 2": {"from_its_crystal_eV": 4.81, "charge_correction_in_that_eV": 2.69, "film's_bonds_changed": {"broken": {"Si–C": 5, "Si–N": 2}, "made": {"Si–C": 1, "Si–N": 1, "C–C": 1}}, "neighbours_Å": "H 1.79, N 1.95, C 2.04, N 2.19, H 2.20, N 2.28", "guest's_Bader_charge_e": 1.52, "cell's_moment_μB": 4.0, "guest's_Hirshfeld_moment_μB": 2.75}}}}, "doubts": ["Some of these results are doubtful; see the notes after them."], "notes_on_the_results": {"doubts": ["No lower charge than the stablest was tried.", "At charge 0 in cell 1, the guest binds to or undoes a flaw of the cell's own (C with 5 bonds, N with 2 bonds), which may hold some of the charge, and may be rarer in a real film.", "At charge 0 in cell 2, the guest binds to or undoes a flaw of the cell's own (N with 4 bonds, Si with 5 bonds), which may hold some of the charge, and may be rarer in a real film.", "At charge +1 in cell 1, the guest binds to or undoes a flaw of the cell's own (C with 5 bonds, N with 2 bonds), which may hold some of the charge, and may be rarer in a real film.", "At charge +1 in cell 2, the guest binds to or undoes a flaw of the cell's own (N with 4 bonds, Si with 5 bonds), which may hold some of the charge, and may be rarer in a real film.", "At charge +2 in cell 1, the guest binds to or undoes a flaw of the cell's own (C with 5 bonds, N with 2 bonds), which may hold some of the charge, and may be rarer in a real film.", "At charge +2 in cell 1, the film ends 0.27 eV lower in r²SCAN once the guest is taken out again, and that gain isn't counted.", "At charge +2 in cell 2, the guest binds to or undoes a flaw of the cell's own (N with 4 bonds, Si with 5 bonds), which may hold some of the charge, and may be rarer in a real film.", "At charge +2, the cells' sites rank quite differently in PBEsol, HSE06 and DD-PBE0 than in r²SCAN, so the mean there is probably too high, and its levels unsure.", "At charge +3 in cell 1, the guest binds to or undoes a flaw of the cell's own (N with 2 bonds), which may hold some of the charge, and may be rarer in a real film.", "At charge +3 in cell 2, the guest binds to or undoes a flaw of the cell's own (N with 4 bonds, Si with 5 bonds), which may hold some of the charge, and may be rarer in a real film.", "At charge +4 in cell 1, the guest binds to or undoes a flaw of the cell's own (N with 2 bonds), which may hold some of the charge, and may be rarer in a real film.", "At charge +4 in cell 2, in r²SCAN, r²SCAN+rVV10, PBEsol, HSE06 and DD-PBE0, a hole lies in the film, or in a new bond between its anions.", "At charge +4 in cell 2, the state in r²SCAN, r²SCAN+rVV10, PBEsol, HSE06 and DD-PBE0 has a moment of about 4 μB, but the structure was found with 2.", "At charge +4 in cell 2, the guest binds to or undoes a flaw of the cell's own (N with 4 bonds, Si with 5 bonds), which may hold some of the charge, and may be rarer in a real film.", "At charge +4, the cells' sites rank quite differently in PBEsol than in r²SCAN, so the mean there is probably too high, and its levels unsure."]}, "run_times": ["the guest's starting places, by geometry alone, 2 runs: 15 to 18 s each on 4 vCPUs (AMD EPYC 9755).", "relaxations with a learned potential, and not DFT, 20 runs (133 atoms): 7 to 27 s each on one shared H100.", "relaxations at each charge, in r²SCAN at the searches' cutoff, in our DFT code, 2 runs (133 atoms): 275 to 325 s each on one H100.", "relaxations at each charge, in r²SCAN at the searches' cutoff, in our DFT code, 11 runs (133 atoms): 154 to 2,180 s each on 4 vCPUs (AMD EPYC 9755).", "relaxations of the film with the guest taken out, in r²SCAN at the searches' cutoff, in our DFT code, 3 runs (132 atoms): 298 to 761 s each on 4 vCPUs (AMD EPYC 9755).", "single points in r²SCAN, with the search for lower states, in our DFT code, 3 runs (132 atoms): 102 to 412 s each on 8 vCPUs (AMD EPYC 9755).", "single points in r²SCAN, then r²SCAN+rVV10, then PBEsol, with the search for lower states, in our DFT code, 12 runs (132 to 133 atoms): 62 to 662 s each on 8 vCPUs (AMD EPYC, AMD EPYC 9755).", "single points in HSE06, then DD-PBE0, with the search for lower states, in our DFT code, 2 runs (132 atoms): 12 s each on one H200.", "single points in HSE06, then DD-PBE0, with the search for lower states, in our DFT code, 10 runs (133 atoms): 27 to 44 s each on one H100.", "the free atom in r²SCAN, in our DFT code (1 atoms): 26 s on 8 vCPUs (AMD EPYC).", "the free atom in r²SCAN+rVV10, in our DFT code (1 atoms): 35 s on 8 vCPUs (AMD EPYC).", "the free atom in PBEsol, in our DFT code (1 atoms): 19 s on 8 vCPUs (AMD EPYC).", "the free atom in HSE06, in our DFT code (1 atoms): 29 s on 8 vCPUs (AMD EPYC).", "the free atom in DD-PBE0, in our DFT code (1 atoms): 36 s on 8 vCPUs (AMD EPYC 9755).", "the guest's own crystal, relaxed in r²SCAN, in our DFT code (2 atoms): 11 s on 8 vCPUs (AMD EPYC).", "the guest's own crystal, relaxed in r²SCAN+rVV10, in our DFT code (2 atoms): 11 s on 8 vCPUs (AMD EPYC).", "the guest's own crystal, relaxed in PBEsol, in our DFT code (2 atoms): 16 s on 8 vCPUs (AMD EPYC)."]}